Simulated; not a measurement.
{"formula": "LaCo2Ge2", "space_group": "P4/nmm", "property": "altermagnetism and spin splitting", "method": {"name": "r²SCAN", "program": "dft", "known_error": "Its classing of a given order agreed with a second analysis for all 137 antiferromagnets in our tests, so it is as sure as the calculated order and structure."}, "notes": ["The remaining notes are on the crystal's structure and ground state.", "r²SCAN puts the magnetic metals Cr, Fe and Co too low in energy beside many of their compounds, so one that has been made can seem unstable, most of all where that element is among its competing phases.", "r²SCAN can give a metal moments that are too large, or that the real one lacks, and can choose the wrong order."], "caution": "The crystal's structure or ground state is in some doubt; see the notes after the results.", "values": {"is_altermagnet": false, "largest_spin_moment_within_a_sphere_μB": 1.53}, "structure": {"origin_choice": 2, "cell": {"a": 4.181, "c": 9.794}, "sites": [["La", "2c", 0.25, 0.25, 0.2535], ["Co", "2a", 0.75, 0.25, 0], ["Co", "2c", 0.25, 0.25, 0.6211], ["Ge", "2b", 0.75, 0.25, 0.5], ["Ge", "2c", 0.25, 0.25, 0.8694]], "relaxed_in": "r²SCAN", "starting_structure": "a calculated one from the Alexandria database"}, "ground_state": {"method": "r²SCAN", "program": "dft", "energy_above_hull_meV_per_atom": 78, "magnetic_order": "antiferromagnetic"}, "notes_on_the_results": {"notes": ["In the calculated order, spins are opposed in half of the Co1–Co1 pairs at 2.96 Å and in all at 4.18 Å. An element's sites are numbered as they come in the structure. The real crystal's pattern can be another.", "It isn't an altermagnet, since a translation takes one spin's atoms to the other's, which makes the two spins' bands the same at every k-point. None of the orders that were searched is one.", "The remaining notes are on the crystal's structure and ground state.", "The crystal lies 78 meV per atom above another structure of this formula, one from the Materials Project in space group I4/mmm.", "In its magnetic order, a distortion strains the crystal by up to 0.5%, which is averaged out in the structure that is given."]}}